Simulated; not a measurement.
{"formula": "C12H12N2", "space_group": "P-1", "property": "electric field gradients and quadrupole couplings", "method": {"name": "r²SCAN+rVV10", "program": "dft", "known_error": "In our tests on 74 crystals, 83 quadrupole couplings of various elements lay typically 10% from the measured ones, and within 25% four times in five, though small ones can be far off."}, "notes": ["The gradients are for atoms at rest. Vzz is the tensor's principal value of largest size. A coupling is the size of eQVzz/h, for the isotope's tabulated quadrupole moment Q (Stone, IAEA, INDC(NDS)-0833, 2021). A site's number counts its element's sites in the structure's order.", "Our tests had no ²H, and no ¹⁴N in a molecule. Where water or a CH₃, NH₃ or NH₄ group turns, a measured coupling is an average, and can be far smaller.", "The remaining notes are on the crystal's structure and ground state.", "In a crystal of molecules, the gap in r²SCAN+rVV10 was typically 35 to 45% narrower than by G₀W₀ in our tests."], "structure": {"cell": {"a": 5.789, "b": 7.872, "c": 10.412, "alpha": 95.81, "beta": 90.9, "gamma": 95.17}, "sites": [["C", "2i", 0.0181, 0.2943, 0.0911], ["C", "2i", 0.0744, 0.3437, 0.3214], ["C", "2i", 0.1439, 0.2695, 0.2003], ["C", "2i", 0.1726, 0.6091, 0.8984], ["C", "2i", 0.2231, 0.5366, 0.7765], ["C", "2i", 0.2689, 0.1002, 0.649], ["C", "2i", 0.3013, 0.7748, 0.2397], ["C", "2i", 0.3213, 0.0738, 0.7758], ["C", "2i", 0.3539, 0.7499, 0.3671], ["C", "2i", 0.376, 0.2175, 0.4392], ["C", "2i", 0.431, 0.1888, 0.5765], ["C", "2i", 0.4639, 0.863, 0.1681], ["H", "2i", 0.0707, 0.2399, -0.0027], ["H", "2i", 0.1509, 0.4021, 0.5137], ["H", "2i", 0.1009, 0.0511, 0.6059], ["H", "2i", 0.1332, 0.7246, 0.1976], ["H", "2i", 0.195, 0.0022, 0.83], ["H", "2i", 0.2743, 0.5864, 0.9819], ["H", "2i", 0.2267, 0.6826, 0.4235], ["H", "2i", 0.294, 0.1968, 0.1937], ["H", "2i", 0.3666, 0.457, 0.7633], ["H", "2i", 0.3309, 0.0935, 0.3827], ["H", "2i", 0.4236, 0.8824, 0.0687], ["H", "2i", 0.4692, 0.7223, 0.6032], ["N", "2i", 0.1044, 0.5572, 0.669], ["N", "2i", 0.1807, 0.3198, 0.4339]], "relaxed_in": "r²SCAN+rVV10", "starting_structure": "a measured one from the Crystallography Open Database"}, "values": {"sites": {"C1": {"Vzz_1e21_V_per_m2": 3.64, "asymmetry": 0.17}, "C2": {"Vzz_1e21_V_per_m2": 2.41, "asymmetry": 0.71}, "C3": {"Vzz_1e21_V_per_m2": 1.69, "asymmetry": 0.46}, "C4": {"Vzz_1e21_V_per_m2": 1.88, "asymmetry": 0.22}, "C5": {"Vzz_1e21_V_per_m2": 3.21, "asymmetry": 0.64}, "C6": {"Vzz_1e21_V_per_m2": 2.87, "asymmetry": 0.16}, "C7": {"Vzz_1e21_V_per_m2": 3.04, "asymmetry": 0.12}, "C8": {"Vzz_1e21_V_per_m2": 3.05, "asymmetry": 0.09}, "C9": {"Vzz_1e21_V_per_m2": 3.04, "asymmetry": 0.07}, "C10": {"Vzz_1e21_V_per_m2": 2.65, "asymmetry": 0.39}, "C11": {"Vzz_1e21_V_per_m2": 2.81, "asymmetry": 0.38}, "C12": {"Vzz_1e21_V_per_m2": 2.83, "asymmetry": 0.2}, "H1": {"Vzz_1e21_V_per_m2": 2.85, "asymmetry": 0.05, "isotope": "2H", "quadrupole_coupling_size_MHz": 0.197, "highest_NQR_line_MHz": 0.15}, "H2": {"Vzz_1e21_V_per_m2": 2.81, "asymmetry": 0.24, "isotope": "2H", "quadrupole_coupling_size_MHz": 0.195, "highest_NQR_line_MHz": 0.158}, "H3": {"Vzz_1e21_V_per_m2": 2.87, "asymmetry": 0.07, "isotope": "2H", "quadrupole_coupling_size_MHz": 0.198, "highest_NQR_line_MHz": 0.152}, "H4": {"Vzz_1e21_V_per_m2": 2.87, "asymmetry": 0.06, "isotope": "2H", "quadrupole_coupling_size_MHz": 0.198, "highest_NQR_line_MHz": 0.152}, "H5": {"Vzz_1e21_V_per_m2": 2.86, "asymmetry": 0.06, "isotope": "2H", "quadrupole_coupling_size_MHz": 0.198, "highest_NQR_line_MHz": 0.151}, "H6": {"Vzz_1e21_V_per_m2": 2.93, "asymmetry": 0.08, "isotope": "2H", "quadrupole_coupling_size_MHz": 0.203, "highest_NQR_line_MHz": 0.156}, "H7": {"Vzz_1e21_V_per_m2": 2.85, "asymmetry": 0.06, "isotope": "2H", "quadrupole_coupling_size_MHz": 0.197, "highest_NQR_line_MHz": 0.151}, "H8": {"Vzz_1e21_V_per_m2": 2.9, "asymmetry": 0.1, "isotope": "2H", "quadrupole_coupling_size_MHz": 0.2, "highest_NQR_line_MHz": 0.155}, "H9": {"Vzz_1e21_V_per_m2": 2.77, "asymmetry": 0.07, "isotope": "2H", "quadrupole_coupling_size_MHz": 0.191, "highest_NQR_line_MHz": 0.147}, "H10": {"Vzz_1e21_V_per_m2": 2.63, "asymmetry": 0.05, "isotope": "2H", "quadrupole_coupling_size_MHz": 0.182, "highest_NQR_line_MHz": 0.139}, "H11": {"Vzz_1e21_V_per_m2": 2.88, "asymmetry": 0.06, "isotope": "2H", "quadrupole_coupling_size_MHz": 0.199, "highest_NQR_line_MHz": 0.152}, "H12": {"Vzz_1e21_V_per_m2": 2.58, "asymmetry": 0.05, "isotope": "2H", "quadrupole_coupling_size_MHz": 0.178, "highest_NQR_line_MHz": 0.136}, "N1": {"Vzz_1e21_V_per_m2": -7.67, "asymmetry": 0.15, "Vzz_axis": "at 57° to its shortest bond (to C)", "isotope": "14N", "quadrupole_coupling_size_MHz": 3.79, "highest_NQR_line_MHz": 2.99}, "N2": {"Vzz_1e21_V_per_m2": -8.81, "asymmetry": 0.32, "Vzz_axis": "at 85° to the line to its nearest atom, an H", "isotope": "14N", "quadrupole_coupling_size_MHz": 4.36, "highest_NQR_line_MHz": 3.61}}}, "ground_state": {"method": "r²SCAN+rVV10", "program": "dft", "energy_above_hull_meV_per_atom": 158, "magnetic_order": "none"}, "notes_on_the_results": {"notes": ["By Löwdin's projections, N1's p orbital along the axis of Vzz holds 1.58 electrons, and the two across it 1.19 each on average; N2's p orbital along the axis of Vzz holds 1.65 electrons, and the two across it 1.22 each on average. These counts move charge from anions to cations, so they compare only between sites with like neighbours, and to about 0.03 electron. In our tests such counts followed large changes of a gradient, but not always those of about 10%.", "The remaining notes are on the crystal's structure and ground state.", "Its volume ends 5% smaller than in the measured structure from which it began. The calculation leaves out thermal and zero-point expansion."]}, "run_times": {"this_property": ["r²SCAN+rVV10 single point with electric field gradients (52 atoms, 96 k-points): 20 s on 16 vCPUs (AMD EPYC).", "r²SCAN+rVV10 single point (52 atoms, 96 k-points): 30 s on 16 vCPUs (AMD EPYC).", "Together these used 13 vCPU-minutes."]}}